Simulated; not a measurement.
{"formula": "Nb5Ge3", "space_group": "I4/mcm", "property": "phonon-limited electrical resistivity", "method": {"name": "Harmonic phonons and their coupling to the electrons by linear response in r²SCAN, without spin–orbit coupling, and then the Boltzmann equation, whose result our own script scales to the converged plasma energy", "program": "dft", "known_error": "In our tests it gave 0.35 to 1.6 times the measured resistivities of 37 compounds, and typically 0.85 times."}, "notes": ["The mesh of phonons stands for a supercell 12 Å wide. The electrons' smearing of 0.4 eV, with which the phonons were calculated, can hide a weak charge-density wave. For the sums over the Fermi surface, the phonons and their coupling were interpolated onto a much denser mesh.", "The resistivity that is given without an axis is the inverse of the conductivity's mean over directions, the mean free path is a mean too, and the plasma energy a root mean square.", "In our tests on 20 superconductors, λ in r²SCAN was typically 1.5 times the value inferred from experiment."], "caution": "Some of these results are doubtful; see the notes after them.", "structure": {"cell": {"a": 6.685, "c": 12.029}, "sites": [["Nb", "4c", 0, 0, 0], ["Nb", "16l", 0.1633, 0.6633, 0.1521], ["Ge", "4a", 0, 0, 0.25], ["Ge", "8h", 0.3656, 0.8656, 0]], "relaxed_in": "r²SCAN", "starting_structure": "a calculated one from the Materials Project"}, "values": {"resistivity_300K_microohm_cm": 34, "resistivity_by_axis_300K_microohm_cm": {"a": 34, "c": 36}, "resistivity_rise_300K_percent_per_K": 0.37, "resistivity_77K_microohm_cm": 4.5, "resistivity_of_8nm_wire_along_best_of_three_axes_300K_microohm_cm": 51, "current_weighted_mean_free_path_300K_nm": 5.5, "drude_lifetime_300K_fs": 10, "electronic_thermal_conductivity_by_wiedemann_franz_300K_W_per_m_K": 21, "plasma_energy_eV": 3.7, "plasma_energy_by_axis_eV": {"a": 3.8, "c": 3.7}, "root_mean_square_fermi_speed_1e6_m_per_s": 0.46, "states_of_both_spins_at_fermi_level_per_eV_per_atom": 0.42, "electron_phonon_coupling_lambda": 0.43, "transport_electron_phonon_coupling": 0.42, "phonon_energy_below_which_half_of_the_transport_coupling_lies_meV": 19, "phonon_energy_below_which_half_of_the_resistivity_at_77K_lies_meV": 18}, "measured": ["Measured: resistivity 118.2 μΩ cm (α, 298 K).", "Measured: resistivity 118.2 μΩ cm."], "ground_state": {"method": "r²SCAN", "program": "dft", "energy_above_hull_meV_per_atom": 0, "magnetic_order": "none"}, "notes_on_the_results": {"notes": ["In μΩ cm, the resistivity is 1207 times the transport coupling, λ_tr, over the square of the plasma energy in eV, times 0.94 for how fully 300 K excites the phonons, and times 0.99 for the rest: the current favours the states that scatter least, and the bands change within kT of the Fermi level. The rise with temperature and the value at 77 K are by Ziman's formula, which at 77 K lay 10 to 80% above the full Boltzmann equation in our tests.", "The wire is a square one along a, the best of three directions at right angles, whose walls scatter every electron diffusely. Wires in other directions may differ: in our two tests on cubic metals, they gave up to 7% more in NiAl, and about twice as much in ReO₃.", "The mean free path isn't scaled to the converged plasma energy, and its convergence with the mesh for the Fermi surface wasn't checked. With an eighth of the points on the mesh for the Fermi surface, the resistivity comes out 10% lower, and changes by up to 11% along single directions, and the wire's differs by 9%. That is usually mostly the coarser mesh's own error, and no error bar. The full mesh's density of states is within 3% of the converged one. The phonons' own mesh wasn't refined. The phonons were calculated directly at none of the wavevectors that would double the primitive cell, so an instability there could be missed."]}, "run_times": {"this_property": ["r²SCAN single point, 2 runs (16 atoms): 7 s (32 k-points) and 24 s (392 k-points) on 4 vCPUs (AMD EPYC).", "r²SCAN relaxation (16 atoms, 147 k-points, 2 steps): 6 s on 16 vCPUs (AMD EPYC).", "r²SCAN DFPT electron–phonon coupling with its ground state, Boltzmann resistivity and Eliashberg equations (16 atoms, 243 k-points, 9-point q-mesh, 4,608-point fine k- and q-mesh): 5.1 h on 60 vCPUs (Intel Xeon).", "Together these used 303 vCPU-hours."]}}